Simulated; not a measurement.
{"material": "amorphous Y₀.₇Hf₀.₃O₁.₆₅ on 4H-SiC", "family": "amorphous insulators on GaN and silicon carbide", "design": {"channel": "4H-SiC", "host": "Y", "guest": "Hf", "share": 0.3, "nitrogen": 0}, "what": "one cell of amorphous Y₀.₇Hf₀.₃O₁.₆₅", "formula": "Hf11Y26O61", "method": "Quenched from the melt with the learned potential PET-MAD, which also gave the vibrations, and relaxed with its cell in r²SCAN (our DFT code). The gap with vibrations is from one snapshot, so its difference from the gap at rest is noisy. A gap is at Γ. It passes over one filled level for every 20 anions, and up to as many empty ones that are spread over fewer than ten atoms. The optical permittivity is from r²SCAN in VASP.", "check_against_measurements": {"summary": "Barriers for holes were compared with 18 photoemission values from three groups, mostly of simple oxides on GaN. A change of insulator within one group's values was 0.63 eV off, against 1.03 eV for predicting no change, but among the metal oxides alone it was hardly better than predicting no change. Barriers for electrons failed the same check (1.6 eV off, no better than no change), and oxynitrides, the interface's own dipole and the other properties are unchecked.", "properties": {"barrier for holes": {"bar": "missed, with an error in a change of 0.63 eV, where 0.5 was allowed and predicting no change gives 1.03", "least_change_taken_as_resolved": "0.65 eV"}}, "failed": {"barrier for electrons": "an error in a change of 1.63 eV, against a bar of 0.50 and 1.60 for predicting no change"}}, "known_limit": "Against 12 measured cases on GaN and SiC, ten of this method's conduction edges were within about 0.8 eV, as often high as low. MgO's was about 3 eV too low, and that of an oxide of Al and Ti 1.5 eV too high. So a change in the barrier for electrons between insulators was no better than predicting none.", "caveats": ["By our own rule, a cell is partly crystallised if its cations' strongest Bragg peak is over half a perfect crystal's. Glassy ones have 0.15 to 0.4 of it, and some lie between.", "The hybrid's gaps of these glasses can miss those of real films by about 2 eV either way. Silica's is 9.9 eV against a measured 8.9 (Afanas'ev and Stesmans, 2000), and MgO's barriers on GaN are 2.3 eV for holes and 0.1 for electrons, against a measured 1.2 and 2.8 (Supardan and colleagues, 2019)."], "quench_ps": 13.8, "partly_crystallised": false, "density_g_cm3": 6.019, "optical_permittivity_zz": 3.782, "gap_ev": {"r2scan": 4.559, "hse06": 5.565, "dielectric_dependent_pbe0": 6.439, "dielectric_dependent_pbe0_with_vibrations": 6.005}, "cations": {"Hf": {"anions_around": 6.0, "median_bond_angstrom": 2.09}, "Y": {"anions_around": 6.192, "median_bond_angstrom": 2.274}}, "largest_force_left_ev_angstrom": 0.033, "structure_from_learned_potential": {"lattice_angstrom": [[11.296, 0.0, 0.0], [0.0, 11.296, 0.0], [0.0, 0.0, 11.296]], "sites_fractional": [["Hf", 0.6102, 0.5082, 0.3702], ["O", 0.7761, 0.877, 0.6035], ["O", 0.6018, 0.1235, 0.162], ["Y", 0.2294, 0.6504, 0.7823], ["Hf", 0.3358, 0.9622, 0.7671], ["Y", 0.3889, 0.3136, 0.2999], ["Y", 0.0229, 0.0583, 0.6904], ["Y", 0.826, 0.8586, 0.1764], ["O", 0.2511, 0.8373, 0.8568], ["O", 0.1719, 0.481, 0.4512], ["O", 0.1895, 0.621, 0.9712], ["Y", 0.3283, 0.0858, 0.5227], ["O", 0.8553, 0.5034, 0.9828], ["O", 0.1764, 0.4816, 0.7098], ["O", 0.468, 0.084, 0.6899], ["Y", 0.1206, 0.0586, 0.2711], ["Y", 0.0389, 0.5071, 0.591], ["O", 0.362, 0.2826, 0.6216], ["Hf", 0.929, 0.7767, 0.6302], ["Y", 0.52, 0.5207, 0.8303], ["O", 0.6924, 0.9275, 0.832], ["O", 0.2145, 0.219, 0.3146], ["O", 0.8961, 0.6251, 0.5194], ["O", 0.3999, 0.2671, 0.1105], ["Y", 0.5012, 0.7952, 0.1724], ["Hf", 0.8367, 0.2652, 0.4888], ["O", 0.0954, 0.73, 0.365], ["O", 0.3023, 0.7028, 0.1813], ["Y", 0.3836, 0.074, 0.0792], ["Hf", 0.6308, 0.9842, 0.6568], ["Hf", 0.5702, 0.035, 0.3265], ["O", 0.3156, 0.6914, 0.4504], ["Y", 0.8427, 0.7823, 0.8874], ["O", 0.5014, 0.9283, 0.0034], ["Hf", 0.5776, 0.3007, 0.0774], ["Hf", 0.1788, 0.8223, 0.4967], ["O", 0.9336, 0.0067, 0.269], ["Y", 0.7145, 0.5703, 0.109], ["O", 0.8759, 0.6765, 0.1593], ["O", 0.1912, 0.9932, 0.1032], ["Y", 0.9298, 0.316, 0.9622], ["O", 0.5624, 0.6254, 0.2385], ["O", 0.7353, 0.1231, 0.3772], ["O", 0.9194, 0.2941, 0.3353], ["O", 0.5371, 0.1983, 0.9272], ["Y", 0.3226, 0.4657, 0.5781], ["Y", 0.4725, 0.7502, 0.5616], ["O", 0.6527, 0.8942, 0.2548], ["O", 0.1081, 0.7086, 0.6306], ["O", 0.4945, 0.8573, 0.7366], ["O", 0.8316, 0.0089, 0.0478], ["O", 0.2139, 0.0702, 0.6827], ["Y", 0.7422, 0.5313, 0.638], ["O", 0.4701, 0.1672, 0.4131], ["Y", 0.3771, 0.2428, 0.8168], ["Y", 0.013, 0.5837, 0.0532], ["O", 0.0081, 0.8148, 0.0165], ["O", 0.2748, 0.4593, 0.2249], ["O", 0.7573, 0.2586, 0.0426], ["O", 0.5811, 0.3731, 0.2414], ["O", 0.6937, 0.3794, 0.4818], ["O", 0.5554, 0.9391, 0.4964], ["O", 0.5723, 0.4655, 0.0133], ["O", 0.3117, 0.0831, 0.8992], ["O", 0.9409, 0.1307, 0.5362], ["Y", 0.5568, 0.272, 0.5722], ["O", 0.9874, 0.1573, 0.8558], ["Hf", 0.2206, 0.6075, 0.3192], ["Hf", 0.5633, 0.7913, 0.8901], ["O", 0.2134, 0.9748, 0.4115], ["Y", 0.8262, 0.1655, 0.2057], ["O", 0.3978, 0.6142, 0.69], ["Y", 0.0885, 0.3512, 0.235], ["O", 0.361, 0.4243, 0.8843], ["O", 0.0058, 0.1868, 0.1193], ["O", 0.9557, 0.8922, 0.7764], ["Y", 0.6618, 0.0577, 0.9735], ["O", 0.3168, 0.8819, 0.5993], ["O", 0.7777, 0.5299, 0.3025], ["Y", 0.3427, 0.5204, 0.0517], ["O", 0.0208, 0.9062, 0.5413], ["O", 0.6009, 0.408, 0.7057], ["O", 0.6531, 0.6641, 0.801], ["O", 0.4562, 0.4327, 0.4398], ["O", 0.8894, 0.6525, 0.752], ["O", 0.8555, 0.8007, 0.3601], ["O", 0.0727, 0.4028, 0.0493], ["Hf", 0.9148, 0.6405, 0.3357], ["O", 0.6158, 0.6202, 0.5144], ["O", 0.7001, 0.1398, 0.614], ["Y", 0.0161, 0.0299, 0.9949], ["O", 0.8925, 0.3831, 0.6118], ["O", 0.0518, 0.5469, 0.2468], ["Y", 0.206, 0.8054, 0.0405], ["O", 0.69, 0.7634, 0.0304], ["O", 0.4476, 0.6784, 0.9656], ["Y", 0.8515, 0.9745, 0.446], ["O", 0.4258, 0.9666, 0.2434]]}, "structure_after_r2scan": {"lattice_angstrom": [[11.2, -0.06, -0.043], [-0.06, 11.291, -0.197], [-0.043, -0.197, 11.46]], "sites_fractional": [["Hf", 0.6109, 0.5112, 0.3677], ["O", 0.7782, 0.8868, 0.6024], ["O", 0.5903, 0.127, 0.1645], ["Y", 0.221, 0.6464, 0.779], ["Hf", 0.3382, 0.9546, 0.772], ["Y", 0.3932, 0.3122, 0.2957], ["Y", 0.0336, 0.0702, 0.6922], ["Y", 0.8277, 0.8617, 0.1784], ["O", 0.2488, 0.832, 0.8536], ["O", 0.1673, 0.4741, 0.4438], ["O", 0.1837, 0.6149, 0.9646], ["Y", 0.3494, 0.0711, 0.5285], ["O", 0.8623, 0.4889, 0.001], ["O", 0.1669, 0.478, 0.6995], ["O", 0.473, 0.0811, 0.6987], ["Y", 0.133, 0.0493, 0.2742], ["Y", 0.0342, 0.5111, 0.5783], ["O", 0.3635, 0.2745, 0.6142], ["Hf", 0.9281, 0.7843, 0.6373], ["Y", 0.5102, 0.5183, 0.8366], ["O", 0.6949, 0.9339, 0.8304], ["O", 0.2166, 0.2173, 0.3025], ["O", 0.8904, 0.6357, 0.5217], ["O", 0.3929, 0.2792, 0.101], ["Y", 0.4941, 0.7881, 0.1652], ["Hf", 0.8345, 0.2673, 0.4941], ["O", 0.091, 0.7278, 0.3724], ["O", 0.2927, 0.7097, 0.1882], ["Y", 0.3876, 0.0764, 0.0757], ["Hf", 0.6327, 0.99, 0.6564], ["Hf", 0.5675, 0.035, 0.3204], ["O", 0.3134, 0.6899, 0.4532], ["Y", 0.8524, 0.8087, 0.8955], ["O", 0.502, 0.9285, 0.0002], ["Hf", 0.5779, 0.3033, 0.0716], ["Hf", 0.177, 0.8218, 0.5019], ["O", 0.9394, 0.0118, 0.2709], ["Y", 0.7144, 0.5721, 0.1114], ["O", 0.8767, 0.6802, 0.1643], ["O", 0.1937, 0.9902, 0.1014], ["Y", 0.9367, 0.3092, 0.9743], ["O", 0.5665, 0.6303, 0.2404], ["O", 0.7366, 0.121, 0.3756], ["O", 0.9201, 0.2953, 0.3436], ["O", 0.5314, 0.1889, 0.932], ["Y", 0.317, 0.4556, 0.5752], ["Y", 0.47, 0.7423, 0.571], ["O", 0.6505, 0.896, 0.2442], ["O", 0.1036, 0.7097, 0.6313], ["O", 0.4965, 0.8567, 0.7378], ["O", 0.8415, 0.9971, 0.039], ["O", 0.2273, 0.076, 0.6881], ["Y", 0.7339, 0.5412, 0.6415], ["O", 0.4707, 0.1681, 0.4084], ["Y", 0.3735, 0.2266, 0.8052], ["Y", 0.0121, 0.5884, 0.0593], ["O", 0.0153, 0.8105, 0.0173], ["O", 0.2756, 0.4572, 0.232], ["O", 0.7567, 0.245, 0.0449], ["O", 0.5814, 0.3775, 0.2351], ["O", 0.6931, 0.3832, 0.4765], ["O", 0.5445, 0.9488, 0.4991], ["O", 0.5903, 0.4588, 0.0011], ["O", 0.3055, 0.0771, 0.9024], ["O", 0.9453, 0.1388, 0.5415], ["Y", 0.5574, 0.2799, 0.5656], ["O", 0.9999, 0.1624, 0.8616], ["Hf", 0.2217, 0.6102, 0.3172], ["Hf", 0.5679, 0.7896, 0.8877], ["O", 0.2175, 0.9717, 0.4188], ["Y", 0.8302, 0.168, 0.2119], ["O", 0.3885, 0.6072, 0.6889], ["Y", 0.0888, 0.3521, 0.2493], ["O", 0.3535, 0.4075, 0.871], ["O", 0.0041, 0.1937, 0.1203], ["O", 0.967, 0.9095, 0.7819], ["Y", 0.6642, 0.0571, 0.9787], ["O", 0.3156, 0.8774, 0.6064], ["O", 0.7785, 0.5314, 0.3015], ["Y", 0.2844, 0.4605, 0.0386], ["O", 0.0229, 0.9111, 0.5485], ["O", 0.5955, 0.4134, 0.703], ["O", 0.6377, 0.6595, 0.7858], ["O", 0.4564, 0.4318, 0.4393], ["O", 0.8813, 0.6716, 0.7596], ["O", 0.8531, 0.8076, 0.3597], ["O", 0.0977, 0.4035, 0.0536], ["Hf", 0.913, 0.6477, 0.3388], ["O", 0.6141, 0.6234, 0.5124], ["O", 0.7007, 0.1458, 0.6094], ["Y", 0.0296, 0.0307, 0.9919], ["O", 0.8867, 0.3929, 0.6119], ["O", 0.0498, 0.5484, 0.2465], ["Y", 0.215, 0.7992, 0.0362], ["O", 0.6976, 0.7613, 0.0218], ["O", 0.4506, 0.685, 0.9655], ["Y", 0.8573, 0.9802, 0.4492], ["O", 0.4206, 0.9652, 0.2379]]}, "run_times": ["r²SCAN and HSE06 on the channel's crystal in our DFT code (8 atoms): 8 s on 16 vCPUs (Intel Xeon).", "melt, quench and vibrations of the glass with PET-MAD, 6 runs (98 atoms): 1,055 to 2,148 s each on 4 vCPUs (AMD EPYC, Intel Xeon).", "r²SCAN relaxation of the glass in our DFT code, 6 runs (98 atoms): 150 to 453 s each on 16 vCPUs (AMD EPYC, Intel Xeon).", "levels of the glass in our DFT code, once with HSE06 and twice with dielectric-dependent PBE0, 6 runs (98 atoms): 297 to 705 s each on 16 vCPUs (AMD EPYC, Intel Xeon).", "melt and quench of the insulator on the channel with PET-MAD, 10 runs (270 atoms): 966 to 1,802 s each on 16 vCPUs (AMD EPYC, Intel Xeon).", "r²SCAN relaxation of the stack in our DFT code, 10 runs (366 atoms): 234 to 799 s each on 16 vCPUs (AMD EPYC, Intel Xeon)."]}